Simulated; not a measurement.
{"formula": "V2AlC", "space_group": "P6_3/mmc", "property": "surface energy and work function", "of": {"face": "(0 0 0 1)", "terminations": ["V, with C at 1.12 Å beneath it as cut", "Al, with V at 2.16 Å beneath it as cut"]}, "method": {"name": "r²SCAN on a slab", "program": "dft", "known_error": "In our r²SCAN tests, work functions were 0.2 eV too low on average and up to 0.7 (37 faces of 16 crystals), and five elements' mean surface energies within 21% of measurement; compounds' are untested."}, "notes": ["The surface stress is rough: in our test on one face of a metal, it went from 0.8 to 1.9 N/m with the mesh and the thickness.", "The cut breaks 41.6 V–Al (2.72 Å) bonds per nm², for the two new faces together.", "The slab's two sides differ, so its energy and stress are their means, and any pair of numbers is in the order of the terminations.", "The slab is bare and stoichiometric. A learned potential (PET-OMat) chose its cut and starting positions, from which r²SCAN relaxed it, with its middle held. A reconstruction may have been missed, and no other thickness was tried."], "structure": {"cell": {"a": 2.885, "c": 13.117}, "sites": [["V", "4f", "1/3", "2/3", 0.5856], ["Al", "2c", "1/3", "2/3", 0.25], ["C", "2a", 0, 0, 0]], "relaxed_in": "r²SCAN", "starting_structure": "a calculated one from the Materials Project", "slab": {"atoms": 8, "thickness_A": 13.1, "surface_cell": {"a": 2.89, "b": 2.89, "gamma": 120.0}}}, "values": {"mean_surface_energy_J_per_m2": 2.5, "work_function_eV": [4.81, 4.2], "mean_tensile_surface_stress_averaged_over_directions_N_per_m": 1.0, "outer_atoms_move_out_from_slab_middle_A": [{"V": -0.04}, {"Al": -0.01}]}, "ground_state": {"method": "r²SCAN", "program": "dft", "energy_above_hull_meV_per_atom": 0, "magnetic_order": "none"}, "run_times": {"this_property": ["The learned potential PET-OMat, first guess at the structure, which DFT may not use (8 atoms): 9 s on 4 vCPUs (AMD EPYC).", "The learned potential PET-OMat, screening and relaxations of candidate slabs, 3 runs (at most 112 atoms): from 48 s (1 face) to 2.3 min (13 faces) on 16 vCPUs (AMD EPYC), summing to 3.9 min.", "r²SCAN relaxation in a fixed cell (8 atoms, 169 k-points, cell with vacuum, 4 steps): 23 s on 4 vCPUs (AMD EPYC).", "r²SCAN relaxation in a fixed cell, 3 runs (cell with vacuum): from 2.1 min (40 atoms, 39 k-points, 5 steps) to 13 min (80 atoms, 21 k-points, 7 steps) on 16 vCPUs, summing to 25 min.", "r²SCAN single point, 4 runs (8 atoms): from 11 s (1,805 k-points) to 3.7 min (2,565 k-points) on 4 vCPUs, summing to 5.7 min.", "r²SCAN single point, 4 runs: from 67 s (40 atoms, 95 k-points, cell with vacuum) to 6.9 min (80 atoms, 50 k-points, cell with vacuum) on 16 vCPUs, summing to 12 min.", "Together these used 11 vCPU-hours.", "These runs were for 4 cuts of its faces together."]}}